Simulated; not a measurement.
{"step": "CCHCHCCHC* → CCHCHC* + CHC*", "covered_by": "CO*, 4 in the cell, or 4.0 a nm²", "face": "Rh(111)", "about": "Part of a network of reactions for the thermal atomic layer deposition of Rh on itself. The slab was cut from the crystal at rev-vdW-DF2's lattice (a = 3.811 Å), and is 6.6 Å thick, with its lowest 50% of atoms held. In rev-vdW-DF2's tests of this slab with Cl, CO and an adatom, a finer k-mesh than the energies' moved an energy of adsorption by up to 0.01 eV (0.6%), a wider cell (where the site was the same) by 0.04 eV (2.1%), and more held layers by 0.06 eV (3.0%), where the percentages are of those energies' mean size. The clean slab has no moment in rev-vdW-DF2, but r²SCAN+rVV10 has a magnetic state that is 3 meV an atom lower, which isn't used.", "method": "Plane-wave PAW DFT in our DFT code. rev-vdW-DF2 made the structures and vibrations, from starts that learned potentials proposed, and r²SCAN+rVV10, optB88-vdW and RPBE are single points on those structures. optB88-vdW is close kin to rev-vdW-DF2, so their agreement shows little. RPBE has no dispersion, so it binds large fragments too weakly, to the slab and to each other. A star marks what is adsorbed. Energies are electronic, with no zero-point energy unless they say so. PET-MAD ran with D3 dispersion. The slab is Rh64, with its lowest 32 atoms held, in a cell of 1.01 nm² by 22.5 Å, with a dipole correction. Its k-mesh is 2×2 shifted for structures and 3×3 shifted for energies, which are extrapolated from a Gaussian smearing of 0.2 eV. Each energy had a search for lower electronic states. rev-vdW-DF2's also tested for a magnet, and the other methods have spin only where it found one. In a bond or a structure the slab's atoms are marked (s) and the layer's (l), and z is from the slab's highest atom under the layer alone. Atoms count as bonded within 1.22 times the sum of their covalent radii plus 0.1 Å, and hollows of different stacking aren't told apart. Wavenumbers are with the slab held still, so by the reduced mass the stretch of a bond to one of its atoms is too low, by up to about half where that atom is much the lighter. The layer is held still too, so the stretch of a heavy atom's bond to one of its light atoms can be several times too low. The layer's copies are spectators, and whatever the equation names is added to them. Every structure has that same count, which stay whole on the slab but are arranged anew, and its energy is taken against the layer alone, as its own search arranged it, which needn't be the lowest way. What is added can squeeze the spectators into the rest of a small cell, which can cost more than on a wide face at this coverage. Only a metal atom that is added, bare or in a complex, may bond to spectators, and not if one of its ligands is their like. Any other bond to one counts as another species, and so as another step. Whether such a layer would form, or last at a process's temperature, isn't tested here. Each reactant and product is at its lowest found, in a cell of its own with the whole layer.", "the_layer_alone_in_rev-vdW-DF2": {"copies_by_their_bonds": {"C to 3 Rh": 4}}, "search": "The learned potential PET-MAD began 18 scans and 40 guesses with the bonds half made, tried tops in 64 further arrangements of the spectators, and refined the lowest. DFT tried 3 of its lowest paths, and a lower one may exist. Moves between sites, of the spectators too, are taken to be faster than the step.", "known_errors": ["Against 15 barriers of small molecules on Ru, Rh, Ir and NiAl, derived from measurements (three are those of functionals that match molecular beams, one of them RPBE), the mean absolute error was 0.41 eV (46% of the mean size) in rev-vdW-DF2, 0.50 (55%) in r²SCAN+rVV10, 0.35 (39%) in optB88-vdW and 0.16 (18%) in RPBE. On average rev-vdW-DF2 put the 7 from the gas 0.56 eV (77%) too low, the 5 splittings on the surface 0.29 eV (31%) too low and the 3 recombinations 0.28 eV (22%) too high. In rev-vdW-DF2, 29 differences between them of over 0.2 eV (0.87 on average) were 58% off, and 86% had the right sign. So rev-vdW-DF2 missed our pass mark (0.2 eV and 25%, with differences under 50% off and 85% right in sign). RPBE met it. Trends between faces are barely tested. No measured case had a halogen, a precursor or a large ligand, or was on Mo or a silicide.", "That check is of clean faces. Among spectators only two values were checked, water's binding among O on Ru and CO's barrier to burning among O on Rh (with 0.44 of a layer, against the measured 0.5), and the mean absolute error was 0.18 eV (20% of the mean size) in rev-vdW-DF2, 0.33 (37%) in r²SCAN+rVV10, 0.18 (21%) in optB88-vdW and 0.27 (30%) in RPBE. These are too few for a pass.", "A lower arrangement may exist. A fragment that is no step's reactant has seldom had such a start.", "Of 161 random states and tops on covered faces, a search twice as long from another seed found one lower by over 0.1 eV for 29 (18%), by 1.12 eV at most, and only a higher one for 25. It found one for 1 of the 2 that had none.", "In 14 random cases with no spin in the narrower cells, VASP's r²SCAN+rVV10 gave the saddles' heights over their two ends within 0.008 eV of this program's on average (1.0% of their mean size), and 0.04 eV at worst."], "outcome": "The top is a saddle that was converged on DFT's forces, with a negative curvature along its mode. DFT relaxations from its two sides gave the structures before and after it. Those could stop at 0.05 eV/Å, so either may be a shelf and no true minimum.", "top_above_the_reactants_eV": {"covered": {"rev-vdW-DF2": 1.41, "r²SCAN+rVV10": 1.45, "optB88-vdW": 1.42, "RPBE": 1.44, "range": "0.04 eV, 3% of their mean size (0.04 eV without RPBE)"}, "clean": {"rev-vdW-DF2": 1.46, "r²SCAN+rVV10": 1.47, "optB88-vdW": 1.51, "RPBE": 1.5}}, "top_above_the_products_eV": {"covered": {"rev-vdW-DF2": 1.11, "r²SCAN+rVV10": 1.23, "optB88-vdW": 1.08, "RPBE": 1.12, "range": "0.15 eV, 13% of their mean size (0.15 eV without RPBE)"}, "clean": {"rev-vdW-DF2": 1.18, "r²SCAN+rVV10": 1.28, "optB88-vdW": 1.18, "RPBE": 1.21}}, "reaction_energy_eV": {"covered": {"rev-vdW-DF2": 0.3, "r²SCAN+rVV10": 0.23, "optB88-vdW": 0.34, "RPBE": 0.32, "range": "0.11 eV, 37% of their mean size (0.11 eV without RPBE)", "signs": "agree"}, "clean": {"rev-vdW-DF2": 0.28, "r²SCAN+rVV10": 0.19, "optB88-vdW": 0.33, "RPBE": 0.28}}, "rise_of_the_top_from_the_clean_face_eV": {"rev-vdW-DF2": 0.02, "r²SCAN+rVV10": 0.08, "optB88-vdW": -0.07, "RPBE": 0.13, "range": "0.20 eV, of values near zero (0.15 eV without RPBE)", "signs": "differ"}, "rates": {"about": "By transition-state theory, at kT/h over the highest in free energy of the top and the two sides, with no tunnelling, diffusion or count of equivalent paths. Where two fragments meet, a constant is per site, and is to be multiplied by both coverages. The adsorbate's atoms vibrate harmonically on a rigid slab, with imaginary modes and those under 50 cm⁻¹ raised to that, which understates the entropy of what is loosely bound. They leave out the layer's own vibrations and the entropy of its arrangements.", "°C": [200, 300, 400], "forward": {"rev-vdW-DF2_zero_point_change_to_the_top_eV": -0.11, "rev-vdW-DF2_prefactor_over_the_top_at_300_°C_per_s": "2.4e+13", "log10_rate_constant_per_s": {"rev-vdW-DF2": [-0.6, 1.9, 3.7], "r²SCAN+rVV10": [-1.1, 1.5, 3.4], "optB88-vdW": [-0.7, 1.9, 3.7], "RPBE": [-0.9, 1.7, 3.5], "range": [0.5, 0.4, 0.3], "range_without_RPBE": [0.5, 0.4, 0.3]}}, "backward": {"rev-vdW-DF2_zero_point_change_to_the_top_eV": -0.02, "rev-vdW-DF2_prefactor_over_the_top_at_300_°C_per_s": "5.7e+12", "log10_rate_constant_per_s": {"rev-vdW-DF2": [1.1, 3.2, 4.6], "r²SCAN+rVV10": [-0.1, 2.1, 3.7], "optB88-vdW": [1.4, 3.4, 4.9], "RPBE": [1.0, 3.1, 4.5], "range": [1.5, 1.3, 1.2], "range_without_RPBE": [1.5, 1.3, 1.2]}}}, "in_rev-vdW-DF2": {"apart": {"CCHCHCCHC*": "C to 3 Rh (×3); C to 1 Rh (×3)", "CHC*": "C to 3 Rh (×2)", "CCHCHC*": "C to 3 Rh (×2); C to 1 Rh (×2)"}, "along_the_path": {"before": {"eV_against_the_top_on_the_structures_mesh": -1.39, "parting_C2–C4_Å": 1.44, "bonded": "C to 3 Rh (×3); C to 1 Rh (×3)"}, "top": {"eV_against_the_top_on_the_structures_mesh": 0.0, "parting_C2–C4_Å": 2.12, "bonded": "C to 3 Rh (×3); C to 1 Rh (×3)"}, "after": {"eV_against_the_top_on_the_structures_mesh": -0.67, "parting_C2–C4_Å": 3.2, "bonded": "C to 3 Rh (×4); C to 1 Rh (×2)"}}, "at_the_top": {"bonds_to_the_slab_Å": {"C1–Rh(s)": [1.99, 2.0, 2.16], "C2–Rh(s)": [2.1], "C4–Rh(s)": [1.98, 2.02, 2.06], "C5–Rh(s)": [2.31], "C7–Rh(s)": [2.32], "C9–Rh(s)": [1.96, 1.99, 2.02]}, "own_bonds_Å": {"C1–C2": 1.34, "C2–H3": 1.09, "C4–C5": 1.43, "C5–H6": 1.09, "C5–C7": 1.46, "C7–H8": 1.09, "C7–C9": 1.43}, "bader_charge_e": -0.72, "bader_charges_e": {"C1": -0.25, "C2": -0.17, "H3": 0.16, "C4": -0.29, "C5": -0.03, "H6": 0.1, "C7": -0.03, "H8": 0.1, "C9": -0.31}, "work_function_eV": {"the_layer_alone": 6.57, "with_it": 5.7}, "wavenumbers_cm-1": "370i 185 239 261 323 357 371 383 426 449 475 528 549 587 742 747 831 865 986 1111 1161 1244 1336 1388 3064 3077 3175", "to_the_nearest_spectators_Å": ["H6–O(l) 3.01", "C9–C(l) 3.21", "C1–C(l) 3.21"], "structure_Å": "C1 0.00 0.00 1.33; C2 -0.96 -0.58 2.07; H3 -1.16 -1.05 3.02; C4 -2.83 0.01 1.26; C5 -3.96 -0.02 2.14; H6 -4.14 -0.79 2.89; C7 -4.69 1.24 2.14; H8 -5.45 1.46 2.89; C9 -4.15 2.21 1.24; Rh(s) -1.49 -0.91 0.07; Rh(s) 1.24 -0.82 0.00; Rh(s) -0.06 1.54 0.07; Rh(s) -4.19 -0.87 0.00; Rh(s) -2.75 1.53 0.00; Rh(s) -5.54 1.47 -0.02; Rh(s) -4.16 3.83 0.14; O(l) -6.73 -2.31 2.60; C(l) -4.18 5.41 1.51; C(l) -0.13 3.20 1.51"}}, "run_times": ["a search for a fragment's layers with the learned potential PET-MAD (104 atoms): 1,546 s on 16 vCPUs (AMD EPYC).", "anneals by molecular dynamics, and relaxations with a learned potential, and not DFT (72 atoms): 79 s on one shared H100.", "relaxations with a learned potential, and not DFT (72 atoms): 1 s on one shared H100.", "rev-vdW-DF2 relaxation of a slab in our DFT code, 4 runs (72 atoms): 45 to 141 s each on 16 vCPUs (AMD EPYC).", "rev-vdW-DF2 single point on a slab in our DFT code, with a search for lower electronic states, 4 runs (72 to 81 atoms): 38 to 303 s each on 16 vCPUs (AMD EPYC, Intel Xeon).", "a search for a fragment's poses with the learned potential PET-MAD (73 atoms): 544 s on 16 vCPUs (AMD EPYC).", "a search for a step's saddles with the learned potential PET-MAD, 2 runs (73 to 81 atoms): 813 to 912 s each on 16 vCPUs (AMD EPYC, Intel Xeon).", "a search for a fragment's poses among spectators with the learned potential PET-MAD (81 atoms): 470 s on 16 vCPUs (Intel Xeon).", "rev-vdW-DF2 search for a saddle and its ends in our DFT code, with the learned potential PET-MAD choosing the steps (81 atoms): 849 s on 16 vCPUs (Intel Xeon).", "r²SCAN+rVV10 single point on a slab in our DFT code, with a search for lower electronic states, 2 runs (72 to 81 atoms): 253 to 355 s each on 16 vCPUs (Intel Xeon).", "optB88-vdW single point on a slab in our DFT code, with a search for lower electronic states, 2 runs (72 to 81 atoms): 50 to 73 s each on 16 vCPUs (Intel Xeon).", "RPBE single point on a slab in our DFT code, with a search for lower electronic states, 2 runs (72 to 81 atoms): 41 to 69 s each on 16 vCPUs (AMD EPYC, Intel Xeon).", "rev-vdW-DF2 force constants of an adsorbate by finite differences in our DFT code, 2 runs (81 atoms): 348 to 952 s each on 16 vCPUs (AMD EPYC, Intel Xeon)."]}